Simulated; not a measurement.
{"material": "NbIr₃ on In₂AsP(001)", "family": "metallic compounds on III–V and II–VI semiconductors", "design": {"semiconductor": "In2AsP", "face": "(001)", "contact": "NbIr3"}, "name": "NbIr₃ on In₂AsP(001)", "semiconductor": "In2AsP", "semiconductor_face": "(001)", "contact": "NbIr3", "contact_structure": "relaxed from COD 1538111", "contact_space_group": "Pm-3m", "spin": "none, so any magnetic order is left out", "terminating_element": null, "segregated_element": null, "method": "Periodic cells of alternating semiconductor and contact, each with two interfaces and its own orientation of the contact, which takes the strain. The learned potential PET-MAD chose each cell's endings and arrangement. Our DFT code then relaxed all but the semiconductor's middle in r²SCAN (with that build's own PAW datasets, at 570 eV). That build's own runs of the bulk crystals set its energies and levels against tables of the crystals' lattices, energies of formation and HSE06 band edges. Those tables and the comparison with measurements were made beforehand, with older builds of our DFT code. A barrier joins r²SCAN's Fermi level to the bulk's HSE06 band edges through the electrostatic potential in that middle, with spin–orbit coupling in the valence edge. It and the interface energy are means of the cell's two interfaces. The interface energy is against the bulk semiconductor and the strained contact, whose strain energy is the learned potential's, at the chemical potentials given, which are in the middle of any range that is left free, and against the pure element for any added atoms. That with no reservoir has each cell at the potentials that favour it least, of those that the two crystals allow with the difference between the two mixed elements held as given. A relaxation has settled once its forces are under 0.12 eV/Å and the next step promises under 0.03 eV, or once they are under 0.35 eV/Å and two steps have gained under 0.03 eV.", "check_against_measurements": {"summary": "This method failed its comparison with measurements on such contacts. Against 47 published barriers of cleanly laid contacts on III–V crystals, nearly all pure metals and two on an antimony-covered face, it was 0.30 eV off (root mean square), and 0.19 eV too low on average. The difference between two contacts on one crystal was 0.22 eV off, which is worse than the 0.17 eV of predicting none, though the difference between two semiconductors under one metal did beat that. These compounds, the ordered alloys and interface energies are unchecked. So these values are this method's, and aren't known to be a real contact's.", "properties": {}}, "notes": ["with one cell, the barrier is that of the arrangement found, and another search could give a different one", "arsenic's chemical potential is against its layers as r²SCAN relaxed them, which lie much further apart than in grey arsenic", "every interface is clean and at 0 K; the search lets the outer 3 to 4 Å of each crystal mix, which for a reactive metal can take up most or all of the contact, as that may be only 11 Å thick", "the search is short and can miss the lowest arrangement, and the barriers have no image lowering or band bending", "the k-mesh is shifted to leave out the zone's centre, so states at a band's very edge aren't sampled; a negative barrier means that the Fermi level lies in the band, and its size is rough", "VASP supplied the band edges' small steps from the k-mesh to the true extrema, and the spin–orbit shift", "the two mixed elements' chemical potentials differ as the energies of formation of InAs and InP do, or as nearly as the contact allows", "In₂AsP is an ordered crystal, which stands for the alloy with equal parts"], "caution": "Some of these results are doubtful; see the notes after them.", "electron_barrier_eV": 0.07, "hole_barrier_eV": 0.68, "hse06_band_gap_eV": 0.75, "interface_energy_J_per_m2": null, "interface_energy_with_no_reservoir_J_per_m2": null, "values_are": "means over the cells", "cells_without_a_result": 0, "barrier_standard_error_eV": 0.14, "barrier_standard_error_is": "from the 0.14 eV by which such a contact's cells usually scatter", "chemical_potentials_against_the_elements_eV": {"In": -0.37, "As": -0.39, "P": -0.37, "Nb": -1.35, "Ir": -0.45}, "cells": [{"contact_face": "(100)", "contact_strains_percent": [-2.6, -2.6], "area_angstrom2": 72.2, "formula": "As20In36Ir51Nb15P20", "electron_barrier_eV": 0.07, "hole_barrier_eV": 0.68, "interface_energy_J_per_m2": null, "rough_electron_barriers_at_the_semiconductors_upper_and_lower_faces_from_the_field_in_its_middle_eV": [0.01, 0.14], "k_mesh": [4, 4, 1], "largest_force_eV_per_angstrom": 0.063, "relaxation_settled": true, "thickest_mixed_layer_angstrom": 0.4, "contact_atoms": 66, "contact_atoms_over_3.6_angstrom_from_the_semiconductors": 32, "structure_from_the_learned_potential": {"lattice_angstrom": [[8.495, -0.0, 0.0], [-0.0, 8.496, 0.0], [1.828, 3.22, 41.147]], "species": ["Ir", "Ir", "Ir", "Ir", "Ir", "Nb", "Nb", "Nb", "Nb", "Nb", "Ir", "Ir", "Ir", "Ir", "Ir", "Ir", "Ir", "Ir", "P", "P", "Ir", "P", "P", "In", "In", "In", "In", "As", "As", "As", "As", "In", "In", "In", "In", "P", "P", "P", "P", "In", "In", "In", "In", "As", "As", "As", "As", "In", "In", "In", "In", "P", "P", "P", "P", "In", "In", "In", "In", "As", "As", "As", "As", "In", "In", "In", "In", "P", "P", "P", "P", "In", "In", "In", "In", "As", "As", "As", "As", "In", "In", "In", "In", "P", "P", "P", "P", "In", "In", "In", "In", "As", "As", "As", "As", "Ir", "Ir", "Ir", "Ir", "Ir", "Ir", "Ir", "Nb", "Nb", "Nb", "Nb", "Nb", "Ir", "Ir", "Ir", "Ir", "Ir", "Ir", "Ir", "Ir", "Ir", "Ir", "Ir", "Ir", "Ir", "Ir", "Ir", "Nb", "Nb", "Nb", "Nb", "Nb", "Ir", "Ir", "Ir", "Ir", "Ir", "Ir", "Ir", "Ir", "Ir", "Ir", "Ir", "Ir", "Ir", "Ir", "Ir"], "cartesian_positions_angstrom": [[6.244, 4.146, -16.813], [7.991, 0.812, -16.791], [2.865, 2.46, -16.767], [1.148, 5.897, -16.757], [4.579, 7.576, -16.74], [7.12, 6.76, -16.736], [0.292, 3.327, -16.726], [3.674, 5.036, -16.704], [2.044, 8.411, -16.707], [5.448, 1.603, -16.707], [5.433, 5.862, -14.871], [6.369, 8.444, -14.842], [0.356, 7.707, -14.806], [7.939, 5.148, -14.803], [4.49, 3.348, -14.791], [1.924, 4.151, -14.768], [2.864, 6.685, -14.733], [3.807, 0.72, -14.709], [1.964, 1.906, -14.57], [6.673, 3.301, -14.579], [8.266, 1.792, -14.167], [4.671, 7.41, -13.42], [1.102, 6.0, -13.34], [4.252, 3.848, -12.195], [8.409, 0.11, -12.096], [8.497, 3.592, -12.065], [4.14, 0.771, -11.793], [6.365, 4.276, -10.607], [2.162, 4.149, -10.566], [2.004, 0.005, -10.468], [6.356, 0.102, -10.445], [6.365, 6.393, -8.982], [6.386, 2.229, -8.922], [2.123, 6.318, -8.991], [2.114, 2.113, -8.905], [8.495, 6.372, -7.501], [8.495, 2.124, -7.501], [4.247, 6.372, -7.501], [4.247, 2.124, -7.501], [0.0, 0.0, -6.048], [8.495, 4.248, -6.048], [4.247, -0.0, -6.048], [4.247, 4.248, -6.048], [6.371, 8.496, -4.501], [6.371, 4.248, -4.501], [2.124, 8.496, -4.501], [2.124, 4.248, -4.501], [6.371, 6.372, -2.952], [6.371, 2.124, -2.952], [2.124, 6.372, -2.952], [2.124, 2.124, -2.952], [8.495, 6.372, -1.5], [8.495, 2.124, -1.5], [4.247, 6.372, -1.5], [4.247, 2.124, -1.5], [0.0, 0.0, -0.047], [8.495, 4.248, -0.047], [4.247, -0.0, -0.047], [4.247, 4.248, -0.047], [6.371, 8.496, 1.5], [6.371, 4.248, 1.5], [2.124, 8.496, 1.5], [2.124, 4.248, 1.5], [6.371, 6.372, 3.048], [6.371, 2.124, 3.048], [2.124, 6.372, 3.048], [2.124, 2.124, 3.048], [8.495, 6.372, 4.501], [8.495, 2.124, 4.501], [4.247, 6.372, 4.501], [4.247, 2.124, 4.501], [0.0, 0.0, 5.954], [8.495, 4.248, 5.954], [4.247, -0.0, 5.954], [4.247, 4.248, 5.954], [6.371, 8.496, 7.501], [6.371, 4.248, 7.501], [2.124, 8.496, 7.501], [2.124, 4.248, 7.501], [6.378, 6.381, 9.032], [6.372, 2.112, 9.098], [2.112, 6.368, 9.05], [2.088, 2.127, 8.996], [4.253, 6.441, 10.504], [4.142, 2.078, 10.503], [0.066, 2.127, 10.529], [8.481, 6.374, 10.532], [4.422, 4.276, 11.86], [0.226, 8.47, 12.061], [0.202, 4.288, 12.063], [3.88, 0.023, 12.114], [6.384, 2.258, 12.893], [3.057, 5.145, 14.188], [6.559, 6.552, 14.21], [2.09, 2.128, 14.313], [5.489, 4.116, 14.422], [7.178, 0.513, 14.46], [8.127, 3.118, 14.482], [4.611, 1.522, 14.5], [1.298, 8.259, 14.511], [0.5, 5.668, 14.508], [3.896, 7.422, 14.555], [3.858, 3.21, 16.428], [7.273, 4.817, 16.412], [2.153, 6.575, 16.442], [0.388, 1.4, 16.436], [5.52, 8.293, 16.445], [6.375, 2.325, 16.4], [8.094, 7.358, 16.441], [1.337, 3.96, 16.445], [2.969, 0.608, 16.48], [4.727, 5.736, 16.506], [1.289, 8.231, 18.437], [6.397, 6.553, 18.43], [3.014, 4.862, 18.436], [8.098, 3.155, 18.402], [4.697, 1.468, 18.408], [2.15, 2.297, 18.433], [7.243, 0.611, 18.423], [3.843, 7.424, 18.46], [0.456, 5.684, 18.427], [5.549, 3.994, 18.426], [0.453, 1.456, 20.423], [5.544, 8.252, 20.43], [2.151, 6.554, 20.426], [7.245, 4.858, 20.417], [3.851, 3.156, 20.423], [2.998, 0.607, 20.432], [8.09, 7.406, 20.407], [4.698, 5.703, 20.422], [1.3, 3.998, 20.407], [6.4, 2.305, 20.415], [1.297, 8.238, 22.42], [6.396, 6.559, 22.384], [3.006, 4.849, 22.394], [8.102, 3.156, 22.388], [4.696, 1.468, 22.43], [2.154, 2.309, 22.397], [7.237, 0.613, 22.392], [3.833, 7.395, 22.437], [0.445, 5.699, 22.378], [5.571, 4.013, 22.432]]}, "structure_relaxed_in_r2scan": {"lattice_angstrom": [[8.495, 0.0, 0.0], [0.0, 8.496, 0.0], [1.791, 3.232, 41.176]], "species": ["Ir", "Ir", "Ir", "Ir", "Ir", "Nb", "Nb", "Nb", "Nb", "Nb", "Ir", "Ir", "Ir", "Ir", "Ir", "Ir", "Ir", "Ir", "P", "P", "Ir", "P", "P", "In", "In", "In", "In", "As", "As", "As", "As", "In", "In", "In", "In", "P", "P", "P", "P", "In", "In", "In", "In", "As", "As", "As", "As", "In", "In", "In", "In", "P", "P", "P", "P", "In", "In", "In", "In", "As", "As", "As", "As", "In", "In", "In", "In", "P", "P", "P", "P", "In", "In", "In", "In", "As", "As", "As", "As", "In", "In", "In", "In", "P", "P", "P", "P", "In", "In", "In", "In", "As", "As", "As", "As", "Ir", "Ir", "Ir", "Ir", "Ir", "Ir", "Ir", "Nb", "Nb", "Nb", "Nb", "Nb", "Ir", "Ir", "Ir", "Ir", "Ir", "Ir", "Ir", "Ir", "Ir", "Ir", "Ir", "Ir", "Ir", "Ir", "Ir", "Nb", "Nb", "Nb", "Nb", "Nb", "Ir", "Ir", "Ir", "Ir", "Ir", "Ir", "Ir", "Ir", "Ir", "Ir", "Ir", "Ir", "Ir", "Ir", "Ir"], "cartesian_positions_angstrom": [[6.303, 4.143, -16.806], [8.032, 0.783, -16.793], [2.925, 2.441, -16.764], [1.198, 5.873, -16.782], [4.621, 7.57, -16.769], [7.171, 6.742, -16.674], [0.354, 3.306, -16.731], [3.746, 5.014, -16.682], [2.069, 8.386, -16.696], [5.482, 1.583, -16.707], [5.48, 5.849, -14.845], [6.374, 8.436, -14.821], [0.375, 7.638, -14.79], [8.005, 5.066, -14.767], [4.549, 3.341, -14.773], [2.008, 4.156, -14.763], [2.915, 6.676, -14.782], [3.819, 0.705, -14.706], [2.004, 1.924, -14.575], [6.716, 3.247, -14.616], [8.321, 1.794, -14.182], [4.704, 7.388, -13.4], [1.195, 5.966, -13.328], [4.23, 3.989, -12.215], [8.313, 0.072, -12.163], [8.48, 3.655, -12.097], [4.074, 0.819, -11.865], [6.355, 4.288, -10.592], [2.132, 4.149, -10.555], [1.95, 0.005, -10.518], [6.283, 0.102, -10.477], [6.362, 6.407, -8.985], [6.387, 2.216, -8.938], [2.126, 6.337, -9.005], [2.112, 2.091, -8.919], [8.495, 6.372, -7.501], [8.495, 2.124, -7.501], [4.247, 6.372, -7.501], [4.247, 2.124, -7.501], [0.0, 0.0, -6.048], [8.495, 4.248, -6.048], [4.247, 0.0, -6.048], [4.247, 4.248, -6.048], [6.371, 8.496, -4.501], [6.371, 4.248, -4.501], [2.124, 8.496, -4.501], [2.124, 4.248, -4.501], [6.371, 6.372, -2.952], [6.371, 2.124, -2.952], [2.124, 6.372, -2.952], [2.124, 2.124, -2.952], [8.495, 6.372, -1.5], [8.495, 2.124, -1.5], [4.247, 6.372, -1.5], [4.247, 2.124, -1.5], [0.0, 0.0, -0.047], [8.495, 4.248, -0.047], [4.247, 0.0, -0.047], [4.247, 4.248, -0.047], [6.371, 8.496, 1.5], [6.371, 4.248, 1.5], [2.124, 8.496, 1.5], [2.124, 4.248, 1.5], [6.371, 6.372, 3.048], [6.371, 2.124, 3.048], [2.124, 6.372, 3.048], [2.124, 2.124, 3.048], [8.495, 6.372, 4.501], [8.495, 2.124, 4.501], [4.247, 6.372, 4.501], [4.247, 2.124, 4.501], [0.0, 0.0, 5.954], [8.495, 4.248, 5.954], [4.247, 0.0, 5.954], [4.247, 4.248, 5.954], [6.371, 8.496, 7.501], [6.371, 4.248, 7.501], [2.124, 8.496, 7.501], [2.124, 4.248, 7.501], [6.354, 6.38, 9.047], [6.379, 2.111, 9.095], [2.111, 6.366, 9.058], [2.083, 2.13, 9.007], [4.239, 6.466, 10.531], [4.146, 2.089, 10.514], [0.057, 2.132, 10.539], [8.468, 6.381, 10.524], [4.446, 4.282, 11.872], [0.228, 8.46, 12.083], [0.215, 4.297, 12.071], [3.774, 0.055, 12.166], [6.381, 2.236, 12.912], [3.105, 5.188, 14.242], [6.679, 6.535, 14.276], [2.085, 2.114, 14.385], [5.513, 4.099, 14.447], [7.185, 0.514, 14.477], [8.115, 3.108, 14.493], [4.629, 1.519, 14.531], [1.307, 8.267, 14.516], [0.536, 5.658, 14.487], [3.895, 7.438, 14.584], [3.866, 3.201, 16.443], [7.308, 4.806, 16.423], [2.154, 6.579, 16.457], [0.385, 1.395, 16.439], [5.524, 8.282, 16.455], [6.385, 2.331, 16.438], [8.12, 7.359, 16.464], [1.354, 3.949, 16.468], [2.983, 0.622, 16.517], [4.745, 5.732, 16.523], [1.305, 8.226, 18.45], [6.41, 6.547, 18.46], [3.023, 4.854, 18.458], [8.105, 3.147, 18.435], [4.705, 1.465, 18.42], [2.167, 2.298, 18.465], [7.252, 0.602, 18.46], [3.859, 7.411, 18.475], [0.47, 5.682, 18.442], [5.558, 3.996, 18.438], [0.462, 1.452, 20.446], [5.56, 8.242, 20.451], [2.162, 6.543, 20.457], [7.254, 4.849, 20.45], [3.856, 3.15, 20.449], [3.008, 0.6, 20.453], [8.103, 7.395, 20.432], [4.711, 5.699, 20.447], [1.314, 3.998, 20.43], [6.411, 2.301, 20.432], [1.304, 8.233, 22.444], [6.411, 6.552, 22.406], [3.016, 4.845, 22.426], [8.116, 3.147, 22.414], [4.702, 1.455, 22.446], [2.164, 2.304, 22.416], [7.252, 0.612, 22.406], [3.85, 7.383, 22.457], [0.46, 5.695, 22.416], [5.582, 4.006, 22.46]]}}], "notes_on_the_results": {"why_null": "Values of interface_energy_J_per_m2 and interface_energy_with_no_reservoir_J_per_m2 that aren't known to be sound are left out.", "notes": ["in cell 1 the two interfaces together are rich in the semiconductor's anions, as the search could choose among a face's endings and add atoms; a real contact with fewer to draw on could have another barrier", "at electron barriers under 0.10 eV the Fermi level is inside r²SCAN's own conduction band, whose electrons may hold the barrier up", "the search could add or remove atoms at the chemical potentials given, as if from a reservoir", "along (001) this ordered alloy is a stack of pure planes, and the search tried only three of each face's four endings, so which parent compound's layer meets the contact, and a surplus of up to a plane, may come from that limit or from only a slight preference"]}, "run_times": ["structure search with the learned potential PET-MAD (142 atoms): 1,117 s on 16 vCPUs (AMD EPYC).", "r²SCAN relaxation of a contact's cell in our DFT code (142 atoms): 114 s on 32 vCPUs (AMD EPYC).", "r²SCAN single point of a contact's cell in our DFT code (142 atoms): 265 s on 32 vCPUs (Intel Xeon).", "r²SCAN single point of the bulk semiconductor in our DFT code (4 atoms): 8 s on 16 vCPUs (Intel Xeon).", "r²SCAN single points of the bulk references in our DFT code, 5 runs (1 to 4 atoms): 4 to 38 s each on 8 vCPUs (AMD EPYC, Intel Xeon).", "r²SCAN single points of the bulk references in our DFT code, 2 runs (1 to 2 atoms): 5 to 7 s each on 16 vCPUs (AMD EPYC)."]}